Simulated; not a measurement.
{"formula": "BaAg2GeSe3S", "space_group": "Cm", "property": "large polarons", "method": {"name": "r²SCAN+rVV10, by Fröhlich's model and Feynman's solution of it, from the band masses, the Born charges and the vibrations at Γ, with the response to a field in r²SCAN", "program": "dft", "known_error": "In our tests on six simple semiconductors and halides, the electrons' coupling lay within 20% of the value that follows from measurements in five (listed by Devreese, arXiv:cond-mat/0004497) and was half of it in CuCl (whose measured phonon we took from memory), and holes, edges of d or f bands and compounds of Pb, Bi or Po weren't tested."}, "notes": ["Spin–orbit coupling is left out. Where an edge is made of the levels of Se, other than s levels, it can change that carrier's mass severalfold, and the other values change with the mass.", "Masses are in electron masses, at the polar phonons' energy from each band edge, and α is the Fröhlich coupling. The model leaves out short-range forces, which can trap a carrier whatever its α.", "Here k is in the reciprocal vectors of the cell that is given.", "The remaining notes are on the crystal's structure and ground state.", "r²SCAN+rVV10 puts Cu's and Ag's filled d levels too high, so such a compound's gap is typically 0.6 to 1.1 eV too narrow, and can close."], "caution": "Some of these results are doubtful; see the notes after them.", "structure": {"cell": {"a": 8.206, "b": 10.021, "c": 6.418, "beta": 129.36}, "sites": [["Ag", "4b", 0, 0.2429, 0], ["Ba", "2a", 0.4862, 0, 0.4913], ["Ge", "2a", 0.9934, 0, 0.5122], ["Se", "2a", 0.6395, 0, 0.115], ["Se", "4b", 0.1517, 0.1939, 0.5046], ["S", "2a", 0.0217, 0, 0.8799]], "relaxed_in": "r²SCAN+rVV10", "starting_structure": "a calculated one from the Open Quantum Materials Database"}, "values": {"electron_frohlich_coupling": null, "electron_polaron_binding_meV": null, "electron_polaron_mass_m_e": null, "hole_frohlich_coupling": null, "hole_polaron_binding_meV": null, "hole_polaron_mass_m_e": null, "mean_longitudinal_polar_phonon_meV": null}, "ground_state": {"method": "r²SCAN+rVV10", "program": "dft", "energy_above_hull_meV_per_atom": 8, "magnetic_order": "none"}, "notes_on_the_results": {"notes": ["A vibration at Γ is too near zero to tell whether the crystal would distort. It lies at 19i cm⁻¹, and its kinetic energy is 99% Ag.", "ε∞ is 6.90. What follows is for the undistorted crystal, and leaves out any vibration that stays imaginary with the long wave's own field. By the others, 1/ε∞ − 1/ε₀, as a mean over directions, is 0.0549. The longitudinal polar modes that screen most lie between 14 and 36 meV. Of all this, only ε∞ counts as a value.", "Electrons, at Γ: the conductivity mass is 0.18, and α uses ⟨√m⟩² = 0.18. Summed over the polar modes, α is 0.61, and with a mean phonon of 21 meV the length √(ħ/2mω) is 31.2 Å. The polaron is bound by 13.2 meV, and its mass is 0.20. None of these numbers for the electrons counts as a value, since the crystal may distort.", "Holes, at the zone-boundary point k = (1, 0, −0.5): the conductivity mass is 0.45, and α uses ⟨√m⟩² = 0.46. Summed over the polar modes, α is 0.98, and with a mean phonon of 21 meV the length √(ħ/2mω) is 19.6 Å. The polaron is bound by 21.2 meV, and its mass is 0.54. None of these numbers for the holes counts as a value, since the crystal may distort.", "With so narrow a calculated gap, ε∞ and a light band's mass can be far off, and the polarons' values with them."]}, "run_times": {"this_property": ["r²SCAN+rVV10 finite-difference Γ-point phonons with their ground state, 2 runs (8 atoms): 88 s (5×5×5 k-mesh) and 3.8 min (432 k-points) on 16 vCPUs (AMD EPYC).", "r²SCAN DFPT permittivity and Born charges with their ground state (8 atoms, 5×5×5 k-mesh, 7×7×7 k-mesh for the density and further k-points of its own for the field's response): 1.9 min on 16 vCPUs (Intel Xeon).", "r²SCAN+rVV10 single point with band energies, 2 runs (8 atoms, 5×5×5 k-mesh, bands at 105 k-points): 11 to 14 s each on 16 vCPUs (AMD EPYC).", "Together these used 2.0 vCPU-hours."]}}